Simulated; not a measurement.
{"formula": "KLi4NbO5", "space_group": "P-1", "property": "point defect", "of": {"defect": "Mg on Li's site", "site": ["Li", "2i", 0.1603, -0.0018, 0.3788]}, "method": {"name": "HSE06 supercell at one k-point, with the atoms held where r²SCAN left them after a search in PBEsol, and corrected for its size", "program": "VASP 6.6.1, with our DFT code for the band gap and the permittivities, and pydefect 0.10.1 for the correction"}, "notes": ["The remaining notes are on the crystal's structure and ground state.", "In a wide-gap oxide of Ti, V, Nb, Ta, Mo or W, the gap in r²SCAN is typically 0 to 15% below the measured edge of absorption, by our tests."], "caution": "Some of these results are doubtful; see the notes after them.", "values": {"stable_charges": null, "transition_levels": null}, "structure": {"cell": {"a": 5.774, "b": 5.886, "c": 8.212, "alpha": 88.22, "beta": 79.08, "gamma": 60.74}, "sites": [["K", "2i", 0.1139, 0.237, 0.0829], ["Li", "2i", 0.0952, 0.6107, 0.4159], ["Li", "2i", 0.1603, -0.0018, 0.3788], ["Li", "2i", 0.3859, 0.6637, 0.1142], ["Li", "2i", 0.4079, 0.3956, 0.602], ["Nb", "2i", 0.3558, 0.9396, 0.6988], ["O", "2i", 0.0221, 0.8158, 0.2257], ["O", "2i", 0.2408, 0.7562, 0.553], ["O", "2i", 0.2799, 0.2351, 0.4659], ["O", "2i", 0.424, 0.7125, 0.869], ["O", "2i", 0.474, 0.1649, 0.7785]], "relaxed_in": "r²SCAN", "starting_structure": "a calculated one from the Materials Project"}, "ground_state": {"method": "r²SCAN", "program": "our DFT code", "energy_above_hull_meV_per_atom": 0, "magnetic_order": "none"}, "notes_on_the_results": {"notes": ["Charges from +1 to −1 were calculated, in a supercell of 88 atoms whose images lie 10.3 Å apart. There, at one mean-value k-point, away from Γ, VASP relaxed twelve defect structures with PBEsol, and then, with r²SCAN, the best at each charge that the defect held. A relaxation stops, often at its first step in the second functional, once it is predicted to gain under 4 meV more in the first or 8 meV in the second, and that gain is counted. One that runs out of steps may have up to 50 meV left. The size correction (after Kumagai and Oba) uses a static permittivity of 9.7 to 13.5 by axis. Of three sites it is on the one that is lowest at a charge of +1, by 0.02 and 0.06 eV in PBEsol. Its other charges were started only there, and on another site its levels may differ. Of the four sites that Li has, only three were calculated.", "VASP then ran HSE06 on three of the defect's structures and on the perfect cell, with the atoms held. Those are the states that were stable in r²SCAN or might become so, and the hybrid hasn't tested any other charge. The valence-band top is the perfect cell's highest level, moved by r²SCAN's step from its k-point to the true top, and the gap of 5.6 eV is HSE06's by our DFT code.", "Its levels in HSE06 aren't settled, since not every run finished soundly.", "Counting from the valence-band top, the study from r²SCAN's energies, in the same gap, has (+1/0) at 4.66 eV.", "These further numbers aren't settled. HSE06 has only a state at a charge of +1, and so no level."], "on_the_method": {"known_error": "Twenty donors' levels were 0.13 eV from measured ones on average, but the eight deeper than 0.1 eV were 0.3 off and the worst 1.2."}}, "run_times": {"this_property": ["Our DFT code, r²SCAN single point (22 atoms, 48 k-points): 10 s on 4 vCPUs (AMD EPYC).", "Our DFT code, HSE06 single point with band energies (22 atoms, 24 k-points, bands at 5 k-points): 2.1 min on 16 vCPUs (AMD EPYC).", "Our DFT code, r²SCAN single point with band energies (22 atoms, 75 k-points, bands at 4 k-points): 7 s on 16 vCPUs (AMD EPYC).", "Our DFT code, r²SCAN DFPT Γ-point phonons, permittivity and Born charges with their ground state (22 atoms, 48 k-points, further k-points of its own for the field's response): 42 s on 16 vCPUs (AMD EPYC).", "pydefect, finite-size charge corrections, 13 runs: 2 to 3 s each on 4 vCPUs, summing to 27 s.", "Its runs, timed or not, include those on the perfect crystal, and the semilocal search for the defect's structures."]}}